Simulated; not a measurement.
{"series": "Guests making the same hops into vacancies of amorphous W₃₉Si₂₃N₃₈, in which only the guest changes", "guest": "Be", "host": "amorphous W₃₉Si₂₃N₃₈", "what": "One Be atom on a site of W, hopping into a vacancy of that site's element beside it. A real glass needn't diffuse by vacancies, which can close up, above all when it's warm.", "method": "Plane-wave PAW DFT in our DFT code, in neutral cells at the host's own lattice, with a Gaussian smearing of 0.1 eV and no vibrational terms. r²SCAN relaxed the atoms to about 0.025 eV/Å, and ran climbing-image elastic bands to 0.06, at the one k-point (¼, ¼, ¼) and without the program's default test that a top has only one unstable direction. Its energies are single points with a search for lower electronic states, on a shifted 2×2×2 mesh, with a smooth cutoff centred on 510 eV, and are extrapolated to no smearing. PBEsol and RPBE have the same structures, scaled to the host's volume in that functional, with no relaxation or search of their own, so a very low barrier can come out negative. They start from r²SCAN's state, or for a foreign guest from V to Ni afresh, with a moment on it.", "search": "The learned potential PET-MAD-S 1.6 tried 24 random vacancies, each with up to three of its nearest like atoms. 21 stayed open at both ends of a hop with a barrier, and each took its easiest such hop. r²SCAN ran 12 of them for the host's own atom, and these are among those that it confirmed. So they aren't a fair sample of all its sites, and probably favour that atom over a guest. A guest starts from that atom's band. The potential also relaxed three bowed paths for it, and r²SCAN ran the lowest that went another way, if that was about as low. Other neighbours' hops, and the vacancy's way back round the guest, weren't tried.", "definitions": "The substitution energy is that of exchanging a host atom for the guest, with both elements as reservoirs. It and the binding count from any lower state to which the host relaxed once its atom was put back (host_settled_by_eV). A vacancy's formation energy is against its own element too. The binding is positive where the guest makes the vacancy cheaper to form. The barrier is the path's top over its start. The activation over the host's own atom is the guest's barrier, less that atom's on the same hop and less the binding. An element's reference is its crystal, relaxed in each functional: hexagonal close-packed Be; body-centred cubic W. A rate is (kT/h) exp(−barrier/kT), with that prefactor assumed, for a guest that is already at the start. It ignores the hop back, and so is no rate of diffusion. Neighbours lie within 0.45 Å of the sum of the two covalent radii. Charges and volumes are Bader's, and are null where the program warned of unstable basins at or beside the guest, and for Be, whose charges proved erratic. Moments are Hirshfeld's, and in a host that is otherwise no magnet a small one on the cell alone may be an artefact. atoms_near lists those within 3.6 Å of the guest, by their x, y and z from it in Å. band is at the one k-point, and gives each image's distance of the guest from its start in Å, and its energy in eV. Of the other bands, an unfinished one was usually stopped as too high, so its top is no saddle, and one to no well ends under 0.05 eV below its top. band's_warnings are the program's own codes. estimated_change_at_a_relaxed_volume_eV comes from the pressures and the bulk modulus, and isn't included in any value.", "lab_check": "This sort of host hasn't been checked. In metallic glasses, changes between guests in the main method's mean activation over the host's own atom missed those in measured activation energies of diffusion by 105% of their size.", "known_errors": "Sites differ, and one guest's barriers in one host scatter by a median 60% of their mean. A missed path leaves a barrier too high. Twice as many bowed paths from another seed moved 48 barriers by a mean of 0.000 eV (0.0% of their mean size). Going from the one k-point to the mesh moved 1309 barriers of voids and vacancies by a mean of 0.05 eV (5% of their mean size), and a 3×3×3 mesh then moved 16 voids' barriers by a mean of 0.02 eV (1% of their mean size). VASP's r²SCAN, on the same structures, differed from 23 barriers by a mean of 0.005 eV (0.5% of their mean size). The test of a top's order left 13 voids' barriers unchanged, 12 of them in metallic glasses. Three more, in trial cells of nitrides, gave no comparison, as the repeat found a lower start. No larger cell was tried.", "the_host": {"cells": "3 periodic cells with no surface, chosen from four or five for a low energy and no strong Bragg peak, though so small a cell can be partly ordered or demixed. Learned potentials quenched them from the melt (NEP89, under 1 GPa, at about 7 and 30 K/ps), with springs to keep hot anions from pairing. The learned PET-MAD-S 1.6 annealed each briefly and kept whichever of 330 or more local disturbances, swaps of unlike atoms among them, lowered it, and r²SCAN relaxed it to about zero stress. Such a glass can still settle further, and a deposited film can be more porous, less pure or crystalline.", "atoms_in_a_cell": {"N": 43, "Si": 26, "W": 43}, "in_r²SCAN_without_spin": {"density_g_cm3": 10.99, "one_cell's_rough_bulk_modulus_GPa": 190, "states_at_the_Fermi_level_per_eV_and_atom": 0.27, "mean_Bader_charges_e": {"N": -1.89, "Si": 1.61, "W": 0.91}}}, "over_the_hops": {"on_W_sites": {"substitution_energy_eV": {"count": 4, "mean": {"r²SCAN": 0.06, "PBEsol": 0.24, "RPBE": 0.01}, "r²SCAN's_range": [-0.81, 1.06], "r²SCAN's_standard_error": 0.39, "methods'_agreement_beyond_0.05_eV": {"on_each_member's_sign": {"agree": 2, "disagree": 1, "too_close_to_tell": 1}, "on_each_pair's_order": {"agree": 5, "disagree": 0, "too_close_to_tell": 1}}}, "binding_to_the_vacancy_eV": {"count": 2, "mean": {"r²SCAN": 0.02, "PBEsol": 0.02, "RPBE": 0.0}, "r²SCAN's_range": [-0.18, 0.23], "r²SCAN's_standard_error": 0.21, "methods'_agreement_beyond_0.05_eV": {"on_each_member's_sign": {"agree": 2, "disagree": 0}, "on_each_pair's_order": {"agree": 1, "disagree": 0}}}, "barrier_eV": {"count": 3, "mean": {"r²SCAN": 0.54, "PBEsol": 0.56, "RPBE": 0.45}, "r²SCAN's_range": [0.33, 0.76], "r²SCAN's_standard_error": 0.13, "methods'_agreement_beyond_0.05_eV": {"on_each_member's_sign": {"agree": 3, "disagree": 0}, "on_each_pair's_order": {"agree": 2, "disagree": 0, "too_close_to_tell": 1}}}, "activation_over_the_host's_own_atom_eV": {"count": 2, "mean": {"r²SCAN": -1.18, "PBEsol": -1.13, "RPBE": -1.16}, "r²SCAN's_range": [-1.66, -0.7], "r²SCAN's_standard_error": 0.48, "methods'_agreement_beyond_0.05_eV": {"on_each_member's_sign": {"agree": 2, "disagree": 0}, "on_each_pair's_order": {"agree": 1, "disagree": 0}}}}}, "hops": [{"hop": 1, "cell": 1, "between_sites_of": "W", "no_barrier": "From both sites the guest relaxed to within 1 Å of one place, so it makes no hop between them.", "left_the_site": "With no vacancy beside it, the guest slid 1.9 Å off the site.", "no_binding": "The guest's places with and without the vacancy are 2.7 Å apart, so the difference between two sites would count as binding.", "doubts": ["Some of these results are doubtful; see the notes after them."], "substitution_energy_eV": {"r²SCAN": -0.08, "PBEsol": 0.12, "RPBE": 0.0}, "barrier_of_the_host's_own_atom_eV": {"r²SCAN": 1.34, "PBEsol": 1.42, "RPBE": 1.16}, "vacancy's_formation_energy_with_no_guest_eV": {"PBEsol": 0.91, "RPBE": 0.62}, "host_settled_by_eV": {"r²SCAN": 0.89}, "in_r²SCAN": {"with_no_vacancy": {"distance_from_the_site_Å": 1.9, "neighbours": {"N": {"count": 1, "shortest_Å": 1.54, "mean_Å": 1.54}, "W": {"count": 6, "shortest_Å": 2.33, "mean_Å": 2.68}}, "charge_e": null, "moment_μB": 0.0}, "at_the_start": {"neighbours": {"N": {"count": 1, "shortest_Å": 1.62, "mean_Å": 1.62}, "Si": {"count": 1, "shortest_Å": 2.33, "mean_Å": 2.33}, "W": {"count": 4, "shortest_Å": 2.52, "mean_Å": 2.74}}, "charge_e": null, "moment_μB": 0.0, "atoms_near": "N -1.47 0.67 0.06; Si 2.22 0.58 -0.46; W 1.88 -1.16 1.22; W -2.28 -1.21 0.48; N 0.87 0.24 2.50; W -0.53 -1.37 2.39; W -0.10 -2.98 0.33; W -1.80 2.27 -0.97; N 0.70 -2.66 -1.50; Si -0.51 0.78 -3.12; W 1.19 2.28 -2.03; W -2.61 1.31 1.68; N -2.86 -1.33 -1.60; Si 0.17 3.54 -0.22"}}, "notes_on_the_results": {"doubts": ["The host settled by 0.9 eV around this guest, so its cell is no longer quite the one that other guests met."]}}, {"hop": 2, "cell": 1, "between_sites_of": "W", "doubts": ["At the start, the guest lies over 1 Å from its place in the hop of the host's own atom."], "barrier_eV": {"r²SCAN": 0.52, "PBEsol": 0.51, "RPBE": 0.3}, "end_over_start_eV": {"r²SCAN": 0.3, "PBEsol": 0.17, "RPBE": 0.04}, "substitution_energy_eV": {"r²SCAN": -0.81, "PBEsol": -0.63, "RPBE": -0.75}, "binding_to_the_vacancy_eV": {"r²SCAN": -0.18, "PBEsol": -0.26, "RPBE": -0.2}, "activation_over_the_host's_own_atom_eV": {"r²SCAN": -0.7, "PBEsol": -0.52, "RPBE": -0.71}, "barrier_of_the_host's_own_atom_eV": {"r²SCAN": 1.41, "PBEsol": 1.29, "RPBE": 1.21}, "log10_of_the_hop's_rate_per_s": {"100 °C": {"r²SCAN": 5.8, "PBEsol": 6.0, "RPBE": 8.8, "spread": 3.0}, "400 °C": {"r²SCAN": 9.2, "PBEsol": 9.4, "RPBE": 10.9, "spread": 1.7}}, "in_r²SCAN": {"with_no_vacancy": {"distance_from_the_site_Å": 0.9, "neighbours": {"N": {"count": 2, "shortest_Å": 1.68, "mean_Å": 1.72}, "W": {"count": 3, "shortest_Å": 2.61, "mean_Å": 2.78}}, "charge_e": null, "moment_μB": 0.0}, "at_the_start": {"neighbours": {"N": {"count": 3, "shortest_Å": 1.68, "mean_Å": 1.85}, "Si": {"count": 2, "shortest_Å": 2.45, "mean_Å": 2.47}, "W": {"count": 1, "shortest_Å": 2.65, "mean_Å": 2.65}}, "charge_e": null, "moment_μB": 0.0, "atoms_near": "N 1.58 -0.37 -0.43; N -1.27 0.57 -1.09; N -0.54 1.65 1.17; Si -1.69 -1.13 1.37; Si -1.12 2.18 -0.43; W 0.05 0.03 2.65; W -0.30 0.18 -3.08; Si -2.93 0.19 -1.65; W 2.69 -1.68 -1.15; Si 2.32 1.16 2.18; N -0.14 3.13 -1.42; W 3.45 0.84 -0.12; N 0.77 -3.47 -0.33; N -1.70 -2.90 1.19"}, "at_the_top": {"neighbours": {"N": {"count": 1, "shortest_Å": 1.52, "mean_Å": 1.52}, "Si": {"count": 1, "shortest_Å": 2.48, "mean_Å": 2.48}, "W": {"count": 2, "shortest_Å": 2.29, "mean_Å": 2.57}}, "charge_e": null, "moment_μB": 0.0}, "moving_most_across_the_top": "the guest", "at_the_end": {"neighbours": {"N": {"count": 1, "shortest_Å": 1.63, "mean_Å": 1.63}, "W": {"count": 1, "shortest_Å": 2.46, "mean_Å": 2.46}}, "charge_e": null, "moment_μB": 0.0}, "jump_Å": 2.61, "neighbours_left_behind": 4, "other_atoms_that_moved_over_1_Å": ["N 1.1"], "band": [[0.0, 0.0], [0.0, -0.02], [0.2, 0.11], [0.8, 0.39], [1.3, 0.49], [1.6, 0.35], [2.1, 0.27], [2.5, 0.25], [2.6, 0.25], [2.6, 0.28], [2.6, 0.23]], "band's_warnings": ["neb_end_point"], "other_bands'_tops_eV": ["0.49"], "moved_with_spin": false, "rise_in_the_cell's_pressure_from_start_to_top_GPa": 1.36, "estimated_change_at_a_relaxed_volume_eV": {"barrier": 0.04}}}, {"hop": 3, "cell": 2, "between_sites_of": "W", "no_binding": "The guest's places with and without the vacancy are 1.4 Å apart, so the difference between two sites might count as binding.", "barrier_eV": {"r²SCAN": 0.33, "PBEsol": 0.33, "RPBE": 0.3}, "end_over_start_eV": {"r²SCAN": -0.37, "PBEsol": -0.41, "RPBE": -0.43}, "substitution_energy_eV": {"r²SCAN": 1.06, "PBEsol": 1.2, "RPBE": 0.78}, "barrier_of_the_host's_own_atom_eV": {"r²SCAN": 0.93, "PBEsol": 0.76, "RPBE": 0.6}, "vacancy's_formation_energy_with_no_guest_eV": {"r²SCAN": 1.03, "PBEsol": 1.45, "RPBE": 1.05}, "log10_of_the_hop's_rate_per_s": {"100 °C": {"r²SCAN": 8.4, "PBEsol": 8.4, "RPBE": 8.9, "spread": 0.5}, "400 °C": {"r²SCAN": 10.7, "PBEsol": 10.6, "RPBE": 10.9, "spread": 0.3}}, "in_r²SCAN": {"with_no_vacancy": {"distance_from_the_site_Å": 0.6, "neighbours": {"N": {"count": 1, "shortest_Å": 1.71, "mean_Å": 1.71}, "Si": {"count": 1, "shortest_Å": 2.38, "mean_Å": 2.38}, "W": {"count": 4, "shortest_Å": 2.38, "mean_Å": 2.52}}, "charge_e": null, "moment_μB": 0.0}, "at_the_start": {"neighbours": {"N": {"count": 1, "shortest_Å": 1.71, "mean_Å": 1.71}, "Si": {"count": 3, "shortest_Å": 2.47, "mean_Å": 2.48}, "W": {"count": 5, "shortest_Å": 2.58, "mean_Å": 2.81}}, "charge_e": null, "moment_μB": 0.0, "atoms_near": "N -0.06 1.18 -1.24; Si 1.01 -1.68 -1.50; Si 2.32 -0.50 0.69; Si -2.38 -0.60 0.42; W -1.34 -0.09 -2.20; W 0.56 1.78 2.00; W -1.01 2.55 -0.30; N 0.98 0.04 2.77; W 1.37 0.61 -2.55; W -1.29 -2.45 -1.17; N 2.75 1.20 0.91; N 0.89 3.01 0.46; W -2.14 1.48 1.83"}, "at_the_top": {"neighbours": {"Si": {"count": 3, "shortest_Å": 2.34, "mean_Å": 2.37}, "W": {"count": 4, "shortest_Å": 2.68, "mean_Å": 2.87}}, "charge_e": null, "moment_μB": 0.0}, "moving_most_across_the_top": "the guest", "at_the_end": {"neighbours": {"N": {"count": 1, "shortest_Å": 1.66, "mean_Å": 1.66}, "Si": {"count": 1, "shortest_Å": 2.42, "mean_Å": 2.42}, "W": {"count": 5, "shortest_Å": 2.53, "mean_Å": 2.76}}, "charge_e": null, "moment_μB": 0.0}, "jump_Å": 3.15, "neighbours_left_behind": 9, "other_atoms_that_moved_over_1_Å": [], "band": [[0.0, 0.0], [0.6, 0.33], [1.3, 0.2], [1.4, 0.19], [1.4, 0.11], [1.7, 0.24], [2.2, 0.22], [2.8, -0.31], [3.1, -0.46]], "other_bands'_tops_eV": ["0.33"], "moved_with_spin": false, "rise_in_the_cell's_pressure_from_start_to_top_GPa": -0.05, "estimated_change_at_a_relaxed_volume_eV": {"barrier": 0.0}}}, {"hop": 4, "cell": 3, "between_sites_of": "W", "doubts": ["Some of these results are doubtful; see the notes after them."], "barrier_eV": {"r²SCAN": 0.76, "PBEsol": 0.82, "RPBE": 0.74}, "end_over_start_eV": {"r²SCAN": 0.57, "PBEsol": 0.67, "RPBE": 0.59}, "substitution_energy_eV": {"r²SCAN": 0.06, "PBEsol": 0.29, "RPBE": 0.02}, "binding_to_the_vacancy_eV": {"r²SCAN": 0.23, "PBEsol": 0.3, "RPBE": 0.19}, "activation_over_the_host's_own_atom_eV": {"r²SCAN": -1.66, "PBEsol": -1.73, "RPBE": -1.61}, "barrier_of_the_host's_own_atom_eV": {"r²SCAN": 2.19, "PBEsol": 2.25, "RPBE": 2.16}, "log10_of_the_hop's_rate_per_s": {"100 °C": {"r²SCAN": 2.6, "PBEsol": 1.8, "RPBE": 2.9, "spread": 1.1}, "400 °C": {"r²SCAN": 7.4, "PBEsol": 7.0, "RPBE": 7.6, "spread": 0.6}}, "in_r²SCAN": {"with_no_vacancy": {"distance_from_the_site_Å": 0.7, "neighbours": {"N": {"count": 1, "shortest_Å": 1.66, "mean_Å": 1.66}, "Si": {"count": 1, "shortest_Å": 2.28, "mean_Å": 2.28}, "W": {"count": 5, "shortest_Å": 2.48, "mean_Å": 2.65}}, "charge_e": null, "moment_μB": 0.0}, "at_the_start": {"neighbours": {"N": {"count": 1, "shortest_Å": 1.62, "mean_Å": 1.62}, "Si": {"count": 2, "shortest_Å": 2.23, "mean_Å": 2.35}, "W": {"count": 4, "shortest_Å": 2.44, "mean_Å": 2.51}}, "charge_e": null, "moment_μB": 0.0, "atoms_near": "N -0.80 -0.23 1.38; Si 0.50 -1.92 -1.01; W -1.02 2.18 0.41; Si 1.52 1.96 -0.01; W 0.91 0.38 2.28; W 2.47 -0.55 0.28; W -0.93 0.80 -2.26; Si 1.64 0.38 -1.98; Si -2.30 -1.07 1.52; N -1.02 -2.83 -0.83; N -3.19 -0.68 0.08; W -2.33 -1.29 -1.92"}, "at_the_top": {"neighbours": {"N": {"count": 1, "shortest_Å": 1.65, "mean_Å": 1.65}, "Si": {"count": 1, "shortest_Å": 2.19, "mean_Å": 2.19}, "W": {"count": 2, "shortest_Å": 2.41, "mean_Å": 2.42}}, "charge_e": null, "moment_μB": 0.0}, "moving_most_across_the_top": "the guest", "at_the_end": {"neighbours": {"N": {"count": 2, "shortest_Å": 1.67, "mean_Å": 1.73}, "Si": {"count": 1, "shortest_Å": 2.18, "mean_Å": 2.18}, "W": {"count": 2, "shortest_Å": 2.5, "mean_Å": 2.51}}, "charge_e": null, "moment_μB": 0.0}, "jump_Å": 2.02, "neighbours_left_behind": 3, "other_atoms_that_moved_over_1_Å": ["Si 1.2", "Si 1.1"], "band": [[0.0, 0.0], [0.1, 0.02], [0.1, 0.04], [0.1, 0.1], [0.3, 0.21], [0.7, 0.41], [1.0, 0.53], [1.4, 0.63], [1.8, 0.71], [2.0, 0.55], [2.0, 0.49]], "moved_with_spin": false, "rise_in_the_cell's_pressure_from_start_to_top_GPa": 0.48, "estimated_change_at_a_relaxed_volume_eV": {"barrier": 0.01}}, "notes_on_the_results": {"doubts": ["At the start, a host atom lies over 1 Å from its place in the hop of the host's own atom.", "At the end, the guest lies over 1 Å from its place in the hop of the host's own atom."]}}], "run_times": ["r²SCAN relaxations and elastic bands in our DFT code, for a hop into a vacancy, 4 runs (111 atoms): 34 to 45 s each on one H200.", "searches for lower electronic states, and single points in r²SCAN, PBEsol and RPBE, in our DFT code, 6 runs (111 to 112 atoms): 32 to 93 s each on one H200.", "a search for paths on the learned potential PET-MAD-S 1.6, 4 runs (111 atoms): 74 to 729 s each on 4 vCPUs (AMD EPYC).", "r²SCAN relaxations and elastic bands in our DFT code, for a hop into a vacancy, 4 runs (111 atoms): 19 to 95 s each on one H100.", "searches for lower electronic states, and single points in r²SCAN, PBEsol and RPBE, in our DFT code, 10 runs (111 to 112 atoms): 30 to 99 s each on one H100.", "r²SCAN relaxations in our DFT code, of a guest on the host's site, 4 runs (112 atoms): 163 to 411 s each on 8 vCPUs (AMD EPYC 9755, Intel Xeon Platinum 8488C).", "r²SCAN relaxation of an element's crystal in our DFT code, 2 runs (1 to 2 atoms): 7 to 9 s each on 8 vCPUs (AMD EPYC).", "PBEsol relaxation of an element's crystal in our DFT code, 2 runs (1 to 2 atoms): 6 to 7 s each on 8 vCPUs (AMD EPYC).", "RPBE relaxation of an element's crystal in our DFT code, 2 runs (1 to 2 atoms): 6 to 8 s each on 8 vCPUs (AMD EPYC)."]}